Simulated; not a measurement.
{"material": "ZrO2 with Mg on 3.12% of the cation sites and Ta on 6.25% of the cation sites, stress-free", "wanted": "its permittivity, stiffness and piezoelectric constants", "series": ["Fluorite oxides with 1 Mg on cation sites and 2 Ta on cation sites, in a cell of 32 formula units, stress-free: the host changes", "ZrO2 with 1 X on cation sites and 2 Ta on cation sites, in a cell of 32 formula units, stress-free: the element X changes", "ZrO2 with n Mg on cation sites and 2n Ta on cation sites, in a cell of 32 formula units, stress-free: the number n changes"], "method": "Plane-wave PAW DFT in our DFT code, at 0 K, in a neutral periodic cell of 32 formula units, Zr29Ta2MgO64, with a smooth cutoff centred at 570 eV (510 in HSE06). Structures were searched with the learned potential PET-MAD, and relaxed on the forces of r²SCAN+rVV10. The cations are in one fixed quasi-random arrangement. The search for the tetragonal phase leans against forms in which Hf and Zr lose their eighth bond, so such a form can lie lower. The cell's edges are relaxed and its angles held, but for the monoclinic one. Values in r²SCAN, PBEsol, LDA and HSE06 are each relaxed again in that functional, on its own lattice. Gaps are between the last filled and the first empty level on four k-points that include Γ, after a search for lower electronic states. Optical permittivities and Born charges are by perturbation theory, on k-points that our DFT code refines. The ions' harmonic response, the stiffness and the Berry phases are by finite differences on the k-point (¼, ¼, ¼), and in HSE06 on those four points.", "definitions": "Permittivities are relative and at fixed strain, stiffnesses are at fixed field, and piezoelectric constants are the proper ones. All are those of one domain, with no part from moving walls, hopping defects or a change of phase. Axes 1, 2 and 3 are x, y and z, which lie along or near each cell's a, b and c. In the polar phase a is the long axis, and c points along the polarisation as counted from the fluorite structure. The tetragonal phase has a cell like the fluorite's, and its fourfold axis is that of its largest shift, which is usually a. d33f is along c, with the plane across it clamped. A mean is a third of the trace. The effective polar frequency is that at which one vibration with all the Born charges' strength would give the ions' part of the permittivity. The shifts are means along axis 3, for a field or a strain along it, and linearity is tested only there. Coordinations are Hoppe's effective ones.", "known_errors": ["Mean errors of r²SCAN+rVV10 against measurements at room temperature, with marks that were set beforehand: monoclinic and polar fluorites' static permittivity, 17% on 4 values (mark 25%); bulk yttria-stabilised zirconia's static permittivity, 21% on 4 values (mark 20%) and 44% on 1 change with doping, which misses; doped tetragonal and cubic films' static permittivity, 41% on 6 values (mark 25%), which misses; yttria-stabilised zirconia's optical permittivity, 9% on 1 value (mark 10%).", "For HfO2 and its alloys alone, the sizes were off by these amounts: static permittivity −31 to +145% (8 values).", "For ZrO2 and its alloys alone, the sizes were off by these amounts: static permittivity −11 to +27% (6 values); optical permittivity +9% (1 value).", "Laboratories differ by up to about half on these permittivities. Stiffnesses, piezoelectric constants, strained films and uncompensated vacancies weren't checked against measurements.", "Against denser k-meshes, in one or two doped cells, the semilocal permittivities, stiffnesses and e33 moved by 0.2% at most, and the shears' e by under 2%, but the one k-point splits tetragonal HfO2's two equal principal values by up to 6%.", "In 16 polar cells VASP, along our DFT code's patterns of shifts, differed on average by 2.9% in the ions' part of ε33, 3.7% in e33 and 0.6% in C33.", "In 3 doped hafnias, the standard deviation between two or three quasi-random arrangements was 0 to 2% in the monoclinic phase's mean static permittivity, 1 to 5% in the polar one's, 18 to 39% in the tetragonal one's and 7 to 43% in e33.", "In 5 doped zirconias, the standard deviation between two or three quasi-random arrangements was 0 to 1% in the monoclinic phase's mean static permittivity, 1 to 10% in the polar one's, 2 to 7% in the tetragonal one's and 3 to 32% in e33."], "doubts": ["Some of these results are doubtful; see the notes after them."], "phases": {"polar orthorhombic (Pca2₁)": {"mean_static_permittivity": {"r²SCAN+rVV10": 25.3, "r²SCAN": 26.2, "PBEsol": 26.6, "LDA": 24.8, "HSE06": 25.1}, "static_permittivity_11_22_33": {"r²SCAN+rVV10": [21.6, 27.3, 27.0], "r²SCAN": [22.0, 28.5, 28.0], "PBEsol": [22.9, 29.3, 27.6], "LDA": [21.5, 27.1, 25.7], "HSE06": [21.1, 27.3, 26.9]}, "mean_optical_permittivity": {"r²SCAN+rVV10": 5.06, "r²SCAN": 5.03, "PBEsol": 5.52, "LDA": 5.5, "HSE06": 4.68}, "e33_C_per_m2": {"r²SCAN+rVV10": -1.68, "r²SCAN": -1.53, "PBEsol": -1.57, "LDA": -1.78, "HSE06": -1.46}, "e31_C_per_m2": {"r²SCAN+rVV10": -1.86, "r²SCAN": -2.2, "PBEsol": -1.73, "LDA": -1.33, "HSE06": -2.28}, "e32_C_per_m2": {"r²SCAN+rVV10": -1.91, "r²SCAN": -1.92, "PBEsol": -1.79, "LDA": -1.71, "HSE06": -1.83}, "e15_C_per_m2": {"r²SCAN+rVV10": -0.28, "r²SCAN": -0.34, "PBEsol": -0.28, "LDA": -0.2, "HSE06": -0.36}, "e24_C_per_m2": {"r²SCAN+rVV10": 0.73, "r²SCAN": 0.73, "PBEsol": 0.78, "LDA": 0.77, "HSE06": 0.64}, "d33_pm_per_V": {"r²SCAN+rVV10": -2.7, "r²SCAN": -2.0, "PBEsol": -2.5, "LDA": -3.5, "HSE06": -1.7}, "d31_pm_per_V": {"r²SCAN+rVV10": -3.2, "r²SCAN": -5.0, "PBEsol": -3.0, "LDA": -1.2, "HSE06": -5.5}, "d32_pm_per_V": {"r²SCAN+rVV10": -3.0, "r²SCAN": -2.8, "PBEsol": -2.9, "LDA": -2.8, "HSE06": -2.3}, "d15_pm_per_V": {"r²SCAN+rVV10": -3.2, "r²SCAN": -4.3, "PBEsol": -3.4, "LDA": -2.2, "HSE06": -4.7}, "d24_pm_per_V": {"r²SCAN+rVV10": 8.5, "r²SCAN": 8.7, "PBEsol": 9.7, "LDA": 9.1, "HSE06": 7.3}, "d33f_pm_per_V": {"r²SCAN+rVV10": -4.54, "r²SCAN": -4.09, "PBEsol": -4.36, "LDA": -4.82, "HSE06": -3.74}, "C11_C22_C33_GPa": {"r²SCAN+rVV10": [364, 383, 371], "r²SCAN": [337, 381, 375], "PBEsol": [354, 370, 360], "LDA": [394, 388, 370], "HSE06": [333, 396, 391]}, "C23_C13_C12_GPa": {"r²SCAN+rVV10": [123, 104, 140], "r²SCAN": [122, 94, 127], "PBEsol": [122, 106, 139], "LDA": [130, 123, 160], "HSE06": [126, 91, 126]}, "C44_C55_C66_GPa": {"r²SCAN+rVV10": [86, 86, 122], "r²SCAN": [84, 79, 117], "PBEsol": [80, 81, 117], "LDA": [85, 91, 127], "HSE06": [88, 78, 117]}, "Hill_bulk_and_shear_moduli_GPa": {"r²SCAN+rVV10": [205, 107], "r²SCAN": [197, 104], "PBEsol": [202, 101], "LDA": [219, 108], "HSE06": [199, 106]}, "gap_eV": {"r²SCAN+rVV10": 4.11, "r²SCAN": 4.12, "PBEsol": 3.61, "LDA": 3.61, "HSE06": 5.27}, "lattice_constants_A": {"r²SCAN+rVV10": [5.26, 5.043, 5.071], "r²SCAN": [5.277, 5.055, 5.086], "PBEsol": [5.248, 5.035, 5.06], "LDA": [5.203, 5.0, 5.02], "HSE06": [5.261, 5.041, 5.072]}, "what_explains_them_in_r²SCAN+rVV10": {"volume_per_cation_site_A3": 33.63, "density_g_per_cm3": 6.258, "by_element": {"Ta": {"coordination": 6.6, "bond_A": 2.045, "bader_charge_e": 3.04, "mean_born_charge_e": 6.28, "shift_against_O_pm_per_MV_per_cm": 0.75, "shift_against_O_pm_per_percent_of_strain": -0.99}, "Zr": {"coordination": 6.7, "bond_A": 2.143, "bader_charge_e": 2.69, "mean_born_charge_e": 5.37, "shift_against_O_pm_per_MV_per_cm": 0.9, "shift_against_O_pm_per_percent_of_strain": -1.21}, "Mg": {"coordination": 6.3, "bond_A": 2.165, "bader_charge_e": 1.78, "mean_born_charge_e": 2.42, "shift_against_O_pm_per_MV_per_cm": 0.95, "shift_against_O_pm_per_percent_of_strain": -1.45}, "O": {"coordination": 3.4, "bond_A": 2.135, "bader_charge_e": -1.34, "mean_born_charge_e": -2.67}}, "largest_shear_stress_that_the_held_shape_leaves_GPa": 0.5, "anions'_mean_polar_shift_A": 0.284, "effective_polar_frequency_per_cm": 305, "ions'_part_of_the_permittivity_33": {"linear": 22.0, "between fields of ±1 MV/cm": 22.0}, "with_the_ions_clamped": {"e33_C_per_m2": 0.65, "C33_GPa": 427}, "ions'_part_of_e33_C_per_m2": {"linear": -2.33, "between strains of ±0.5%": -2.33}}}, "tetragonal (P4₂/nmc)": {"mean_static_permittivity": {"r²SCAN+rVV10": 62.3, "r²SCAN": 77.7, "PBEsol": 66.0, "LDA": 48.2, "HSE06": 67.4}, "static_permittivity's_principal_values": {"r²SCAN+rVV10": [19.0, 73.3, 94.7], "r²SCAN": [19.0, 91.5, 122.5], "PBEsol": [20.3, 76.8, 101.0], "LDA": [21.5, 55.8, 67.4], "HSE06": [19.0, 81.0, 102.1]}, "mean_optical_permittivity": {"r²SCAN+rVV10": 5.08, "r²SCAN": 5.05, "PBEsol": 5.56, "LDA": 5.57, "HSE06": 4.72}, "Hill_bulk_and_shear_moduli_GPa": {"r²SCAN+rVV10": [192, 60]}, "gap_eV": {"r²SCAN+rVV10": 4.41, "r²SCAN": 4.42, "PBEsol": 3.91, "LDA": 3.92, "HSE06": 5.6}, "lattice_constants_A": {"r²SCAN+rVV10": [5.201, 5.07, 5.071], "r²SCAN": [5.228, 5.081, 5.081], "PBEsol": [5.179, 5.059, 5.06], "LDA": [5.106, 5.023, 5.025], "HSE06": [5.207, 5.064, 5.065]}, "share_of_Hf_and_Zr_with_eight_bonds_of_those_that_vacancies_allow": {"r²SCAN+rVV10": 1.0, "r²SCAN": 0.97, "PBEsol": 1.0, "LDA": 1.0, "HSE06": 0.97}, "what_explains_them_in_r²SCAN+rVV10": {"volume_per_cation_site_A3": 33.43, "density_g_per_cm3": 6.296, "by_element": {"Ta": {"coordination": 4.7, "bond_A": 1.955, "bader_charge_e": 3.01, "mean_born_charge_e": 6.24, "shift_against_O_pm_per_MV_per_cm": 4.1}, "Zr": {"coordination": 6.7, "bond_A": 2.153, "bader_charge_e": 2.7, "mean_born_charge_e": 5.44, "shift_against_O_pm_per_MV_per_cm": 2.73}, "Mg": {"coordination": 5.4, "bond_A": 2.114, "bader_charge_e": 1.77, "mean_born_charge_e": 2.32, "shift_against_O_pm_per_MV_per_cm": 3.5}, "O": {"coordination": 3.2, "bond_A": 2.137, "bader_charge_e": -1.34, "mean_born_charge_e": -2.7}}, "largest_shear_stress_that_the_held_shape_leaves_GPa": 0.4, "anions'_mean_tetragonal_shift_along_a_b_c_A": [0.27, 0.04, 0.04], "effective_polar_frequency_per_cm": 182, "ions'_part_of_the_permittivity_33": {"linear": 70.6, "between fields of ±1 MV/cm": 70.5}}}, "monoclinic (P2₁/c)": {"mean_static_permittivity": {"r²SCAN+rVV10": 20.2, "r²SCAN": 20.5, "PBEsol": 21.0, "LDA": 19.8, "HSE06": 19.7}, "static_permittivity's_principal_values": {"r²SCAN+rVV10": [16.4, 21.2, 22.9], "r²SCAN": [16.8, 21.5, 23.2], "PBEsol": [17.1, 21.9, 23.9], "LDA": [16.1, 20.7, 22.6], "HSE06": [16.4, 20.4, 22.1]}, "mean_optical_permittivity": {"r²SCAN+rVV10": 4.89, "r²SCAN": 4.85, "PBEsol": 5.31, "LDA": 5.31, "HSE06": 4.51}, "Hill_bulk_and_shear_moduli_GPa": {"r²SCAN+rVV10": [167, 92]}, "gap_eV": {"r²SCAN+rVV10": 3.99, "r²SCAN": 3.98, "PBEsol": 3.45, "LDA": 3.46, "HSE06": 5.11}, "lattice_constants_A": {"r²SCAN+rVV10": [5.279, 5.111, 5.215], "r²SCAN": [5.321, 5.137, 5.207], "PBEsol": [5.286, 5.113, 5.195], "LDA": [5.229, 5.068, 5.166], "HSE06": [5.314, 5.134, 5.181]}, "what_explains_them_in_r²SCAN+rVV10": {"angles_deg": [90.0, 90.0, 99.1], "volume_per_cation_site_A3": 34.73, "density_g_per_cm3": 6.059, "by_element": {"Ta": {"coordination": 6.7, "bond_A": 2.047, "bader_charge_e": 3.04, "mean_born_charge_e": 6.3, "shift_against_O_pm_per_MV_per_cm": 0.6}, "Zr": {"coordination": 6.7, "bond_A": 2.139, "bader_charge_e": 2.68, "mean_born_charge_e": 5.3, "shift_against_O_pm_per_MV_per_cm": 0.57}, "Mg": {"coordination": 6.3, "bond_A": 2.164, "bader_charge_e": 1.78, "mean_born_charge_e": 2.41, "shift_against_O_pm_per_MV_per_cm": 0.8}, "O": {"coordination": 3.4, "bond_A": 2.133, "bader_charge_e": -1.34, "mean_born_charge_e": -2.64}}, "largest_shear_stress_that_the_held_shape_leaves_GPa": 0.3, "effective_polar_frequency_per_cm": 345, "ions'_part_of_the_permittivity_33": {"linear": 16.2, "between fields of ±1 MV/cm": 16.2}}}}, "changes": {"from": "ZrO2, stress-free", "the polar phase's mean static permittivity": {"r²SCAN+rVV10": 0.3, "r²SCAN": 0.4, "PBEsol": 0.2, "LDA": 0.3, "HSE06": 0.3, "methods_agree_on_the_sign": "too close to tell"}, "the polar phase's e33, in C/m²": {"r²SCAN+rVV10": -0.02, "r²SCAN": -0.05, "PBEsol": -0.01, "LDA": 0.0, "HSE06": -0.05, "methods_agree_on_the_sign": "too close to tell"}, "the polar phase's d33 with its plane clamped, in pm/V": {"r²SCAN+rVV10": -0.11, "r²SCAN": -0.19, "PBEsol": -0.07, "LDA": -0.06, "HSE06": -0.18, "methods_agree_on_the_sign": "yes"}, "the tetragonal phase's mean static permittivity": {"r²SCAN+rVV10": 13.6, "r²SCAN": 20.9, "PBEsol": 14.5, "LDA": 8.0, "HSE06": 15.1, "methods_agree_on_the_sign": "yes"}, "the monoclinic phase's mean static permittivity": {"r²SCAN+rVV10": 0.4, "r²SCAN": 0.4, "PBEsol": 0.4, "LDA": 0.3, "HSE06": 0.5, "methods_agree_on_the_sign": "yes"}}, "r²SCAN+rVV10_structure_of_the_polar_phase": {"cell_A": [[10.52, 0.0, 0.0], [0.0, 10.087, 0.0], [0.0, 0.0, 10.142]], "fractional_positions": {"Ta": "0.9826 0.9912 0.9994; 0.4850 0.4886 0.5041", "Zr": "0.9845 0.9916 0.4995; 0.0128 0.7560 0.7512; 0.0168 0.7570 0.2488; 0.9809 0.4912 0.9964; 0.9815 0.4911 0.5039; 0.0115 0.2617 0.7523; 0.0139 0.2605 0.2525; 0.7643 0.9907 0.7488; 0.7644 0.9937 0.2474; 0.7324 0.7511 0.9920; 0.7370 0.7563 0.4973; 0.7672 0.4924 0.2522; 0.7363 0.2637 0.9962; 0.7342 0.2632 0.5075; 0.4860 0.9914 0.0008; 0.4858 0.9903 0.5008; 0.5171 0.7556 0.7520; 0.5165 0.7571 0.2504; 0.4862 0.4892 0.9995; 0.5172 0.2604 0.7516; 0.5177 0.2580 0.2511; 0.2657 0.9927 0.7506; 0.2663 0.9917 0.2507; 0.2350 0.7579 0.0018; 0.2354 0.7593 0.5012; 0.2636 0.4930 0.7510; 0.2657 0.4900 0.2510; 0.2358 0.2576 0.9981; 0.2326 0.2577 0.5008", "Mg": "0.7680 0.4981 0.7409", "O": "0.8663 0.8603 0.8768; 0.8846 0.8554 0.6237; 0.8656 0.8558 0.3709; 0.8926 0.8631 0.1198; 0.9328 0.5940 0.8239; 0.8178 0.5917 0.5603; 0.9375 0.5886 0.3182; 0.8180 0.5922 0.0749; 0.8715 0.3512 0.8773; 0.8816 0.3547 0.6252; 0.8659 0.3550 0.3758; 0.8837 0.3548 0.1262; 0.9379 0.0856 0.8265; 0.8173 0.0905 0.5711; 0.9344 0.0894 0.3172; 0.8208 0.0866 0.0613; 0.6146 0.8964 0.8725; 0.6338 0.8886 0.6230; 0.6159 0.8963 0.3720; 0.6372 0.8902 0.1222; 0.6797 0.6604 0.8190; 0.5612 0.6520 0.5609; 0.6854 0.6624 0.3157; 0.5643 0.6587 0.0697; 0.6112 0.3862 0.8801; 0.6245 0.4022 0.6231; 0.6122 0.3991 0.3804; 0.6354 0.3948 0.1282; 0.6862 0.1600 0.8163; 0.5684 0.1591 0.5710; 0.6863 0.1633 0.3208; 0.5708 0.1566 0.0737; 0.3651 0.8562 0.8751; 0.3840 0.8541 0.6242; 0.3673 0.8556 0.3748; 0.3839 0.8561 0.1255; 0.4313 0.5888 0.8196; 0.3213 0.5848 0.5638; 0.4387 0.5858 0.3278; 0.3167 0.5898 0.0728; 0.3632 0.3559 0.8734; 0.3865 0.3601 0.6225; 0.3692 0.3579 0.3791; 0.3853 0.3545 0.1254; 0.4337 0.0914 0.8216; 0.3179 0.0911 0.5707; 0.4335 0.0908 0.3206; 0.3167 0.0905 0.0701; 0.1098 0.8979 0.8795; 0.1347 0.8954 0.6255; 0.1175 0.8931 0.3746; 0.1317 0.8992 0.1217; 0.1858 0.6645 0.8184; 0.0708 0.6583 0.5715; 0.1876 0.6615 0.3172; 0.0685 0.6594 0.0698; 0.1174 0.3967 0.8744; 0.1335 0.3928 0.6259; 0.1165 0.3950 0.3754; 0.1344 0.3875 0.1248; 0.1836 0.1615 0.8175; 0.0654 0.1599 0.5680; 0.1839 0.1612 0.3183; 0.0627 0.1496 0.0640"}}, "notes_on_the_results": {"doubts": ["The methods disagree widely on the tetragonal phase's mean static permittivity: from 48.2 to 77.7."]}, "run_times": ["one phase's search with PET-MAD, and its r²SCAN+rVV10 relaxations in our DFT code, 6 runs (96 atoms): 161 to 683 s each on 8 vCPUs (AMD EPYC, Intel Xeon).", "r²SCAN+rVV10 relaxations and responses to fields and strains, for 3 phases, in our DFT code (96 atoms): 3,375 s on 16 vCPUs (Intel Xeon).", "the phases relaxed again in r²SCAN, in our DFT code, with steps from PET-MAD (96 atoms): 304 s on 8 vCPUs (Intel Xeon).", "r²SCAN relaxations and responses to fields and strains, for 3 phases, in our DFT code (96 atoms): 1,634 s on 16 vCPUs (AMD EPYC).", "the phases relaxed again in PBEsol, in our DFT code, with steps from PET-MAD (96 atoms): 114 s on 8 vCPUs (Intel Xeon).", "PBEsol relaxations and responses to fields and strains, for 3 phases, in our DFT code (96 atoms): 1,068 s on 16 vCPUs (Intel Xeon).", "the phases relaxed again in LDA, in our DFT code, with steps from PET-MAD (96 atoms): 179 s on 8 vCPUs (AMD EPYC).", "LDA relaxations and responses to fields and strains, for 3 phases, in our DFT code (96 atoms): 1,647 s on 16 vCPUs (Intel Xeon).", "HSE06 relaxations and responses to fields and strains, for 3 phases, in our DFT code (96 atoms): 13,590 s on 16 vCPUs (AMD EPYC)."]}